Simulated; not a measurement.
{"formula": "BaCrF4", "space_group": "I4/mcm", "property": "magnetic ground state among collinear orders", "method": {"name": "r²SCAN+U (U = 1 eV on Cr)", "program": "dft", "known_error": "On oxides and halides with a U in our tests, it told rightly whether a magnet has a net moment or is an antiferromagnet in 158 of 184, missed measured ordered moments by 0.3 μB on average, and gave an order to 10 of 11 that really have none. Its competing phases and elements may have used one too. Put on one zero, their energies agreed within 0.13 meV per atom in nine of ten, but about one magnetic run in fifty ended in another state."}, "notes": ["The moments are spins alone, and a site's is that within a sphere whose radius is about 0.4 of its atom's shortest bond.", "In our tests on five chlorides and bromides, the gap in r²SCAN with a U was up to 1.5 eV too narrow. We have tested no fluoride, whose gap may be several eV too narrow."], "caution": "Some of these results are doubtful; see the notes after them.", "values": {"magnetic_order": "ferromagnetic", "kind_of_order_is_decided_in_this_method": false, "net_moment_μB_per_formula_unit": 4.0, "magnetisation_T": 0.46, "site_moments_μB": {"Cr": 3.04}, "list_of_orders": [{"order": "parallel spins", "energy_meV_per_magnetic_atom": 0}, {"order": "spins opposed in none of the Cr–Cr pairs at 4.25 Å and all at 5.61 Å", "energy_meV_per_magnetic_atom": 0.1}, {"order": "spins opposed in half of the Cr–Cr pairs at 4.25 Å and none at 5.61 Å", "energy_meV_per_magnetic_atom": 0.1}, {"order": "spins opposed in half of the Cr–Cr pairs at 4.25 Å and half at 5.61 Å", "energy_meV_per_magnetic_atom": 0.1}, {"order": "spins opposed in all of the Cr–Cr pairs at 4.25 Å and none at 5.61 Å", "energy_meV_per_magnetic_atom": 0.3}]}, "structure": {"cell": {"a": 6.016, "c": 11.216}, "sites": [["Ba", "4a", 0, 0, 0.25], ["Cr", "4d", 0, 0.5, 0], ["F", "16l", 0.1654, 0.6654, 0.122]], "relaxed_in": "r²SCAN+U (U = 1 eV on Cr)", "starting_structure": "a guess, made by putting other elements into another crystal's structure, and relaxing or resizing it with learned potentials"}, "ground_state": {"method": "r²SCAN+U", "program": "dft", "energy_above_hull_meV_per_atom": 50}, "notes_on_the_results": {"notes": ["By their coarse meshes of k-points, the list's energies can be several meV off.", "The lowest orders that were compared lie within 1 meV per magnetic atom of each other, so in this method the crystal would order only below about 10 K, if at all, unless other pairs of spins couple more strongly.", "The lowest calculated mixture of competing phases rests on the fitted energy of Cr, with which that metal's compounds are usually off by 0.1 eV for each of its atoms, and seldom by over 0.3. Alloys and other metal-rich compounds of Cr are left out in r²SCAN+U, and one of them might lower the mixture.", "The magnetic order is undecided, since the lowest states are too close to rank with confidence. One of them has opposed spins and no net moment, and the values are for another.", "This is the lowest state found from seven collinear starts. The list's distances and energies, per Cr, are from rougher runs with fewer k-points, on the structure relaxed from parallel spins. With the full k-points, and relaxed only where that promised a gain, the best other state lies 0.1 meV per Cr higher. The gap depends on the order: in r²SCAN+U and on the same k-points, another state, with opposed spins and no net moment, has a gap that is 0.21 eV wider. In the rougher runs, an opposed order at +0.3 meV per Cr has a gap in r²SCAN+U that is 0.35 eV wider than parallel spins'. The list leaves out further states, from +0.2 up.", "The electrons with a U may settle in several states, and this is the lowest that a search found in this cell."]}}